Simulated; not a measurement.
{"what": "One H atom of 5 eV hits Si₀.₅Ge₀.₅(100)-(2×1), with one Cl on each dimer atom, along the normal, as an ion from a plasma would", "aimed_at": "a point 0.1 Å from the highest Si atom", "series": "Other records change one of the energy, the projectile, the angle, the aim and the surface.", "method": "Born–Oppenheimer dynamics on r²SCAN forces from plane-wave PAW DFT in VASP, at a cutoff of 400 eV, with the PAW files Si_GW, Ge_d, H_GW and Cl_h, the Γ point, Gaussian smearing of 0.08 eV and no dipole correction. Our script moved the atoms by velocity Verlet, with a varying time step. The slab was relaxed in r²SCAN, to forces of 0.04 eV/Å, and starts at rest, with no thermal or zero-point motion. The H arrives as a neutral atom with 5 eV far from the surface, and stands for an ion that has been neutralised on its way in. It starts spin-polarised, and the total spin is free to change. The atoms at the slab's back are on weak springs, with friction and a mass of at least 16 daltons, so that they take up the shock as a deep solid would. Atoms over 6.3 Å to the side of the first contact have a weaker friction, which takes up what would have spread sideways, unless the projectile has touched them or they're off their sites. Spin-polarised states are tried as atoms come loose. They're also tried every 70 steps while a bond is broken. From 27 fs on, up to 32 more trials come every four steps while a recoil of B, C, N, O, S, Se, Mo or W that has been torn from its bonds has no moment, or has come back with a high spin (when a lower one is tried), and up to 20 of them every ten steps while a bond is broken and there's no spin. A torn recoil counts as loose. If a trial's state is lower, and the atom or group that gains the moment is loose, that gets the difference back as motion, having been pulled back by too high a state. Otherwise the difference is lost. Whatever comes clear of the slab is taken out of the cell, and its energy is corrected for the rest of its way by calculating it and the slab apart. The run ends 60 fs after the last atom had 1 eV or was on its way out, or at a limit of time or steps. It goes on for up to 510 fs after the hardest collision while a halogen, or a projectile heavier than He, is driven in and most of the energy is potential, since it may then rebound. If a bond has changed, an atom other than H is over 2 Å from its place, or the slab has gained or lost an atom, it's then relaxed with its back held, which is a sudden quench.", "surface": "The slab was cut from the bulk crystal, with 7 atomic layers and an H-capped back. The lowest 2 layers and their H are held. The alloy is one random arrangement, with each layer half Ge and every dimer Si–Ge, whereas Ge gathers at a real face. For this impact it was repeated sideways, to 2 times the area. The cell is Ge₅₆Si₅₆Cl₁₆H₃₂, over 245 Å², and 11.2 Å thick. Here only 64 atoms count as its back, and the rest are free.", "known_errors": "This is one trajectory, and no yield or mean. The first collision changes smoothly with the aim and the energy, but what leaves and what damage stays can change wholly with a shift of a few tenths of an Å, as a real surface's vibrations would bring. The surface is undamaged, where one under a plasma is soon disordered. The electrons stay in their ground state, so an ion's neutralisation energy and any heating of the electrons are left out. Along the part of its path that lies no more than 1 Å outside the slab, Lindhard and Scharff's formula puts the projectile's loss to them at 0.6 eV (11% of its energy), which is only a rough guide for so slow an atom. The usual cells' sizes and frictions were tested with the learned potential NEP89 and a ZBL repulsion, on 780 impacts of Ar at 25 to 75 eV on 13 surfaces, against cells of about 800 to 1,500 atoms, which for the amorphous ones were wider but no deeper. The projectile's fate was the same in 97%, and the energy that it kept differed by a mean 0.4% of the impact's. Where either cell lost an atom off its top, both lost as many in about 70%. The counts of broken bonds differed by 28% of their mean. This sort of impact hasn't been checked against measurements.", "depths": "Depths count down from the host's top, which is the highest atom of its own elements in the slab at rest, outside any loose molecule, and are negative above that. Bonds are judged by distance.", "first_atoms_near_the_line_of_flight_in_r²SCAN": [{"atom": "Cl", "depth_Å": -1.93, "off_the_line_by_Å": 0.64, "bonded_to": "1 Si", "its_shortest_bond_Å": 2.05, "Bader_charge_e": -0.73}, {"atom": "Si", "depth_Å": 0.0, "off_the_line_by_Å": 0.1, "bonded_to": "3 Ge and 1 Cl", "its_shortest_bond_Å": 2.05, "Bader_charge_e": 1.03}, {"atom": "Ge", "depth_Å": 1.22, "off_the_line_by_Å": 1.94, "bonded_to": "3 Ge and 1 Si", "its_shortest_bond_Å": 2.37, "Bader_charge_e": -0.12}, {"atom": "Ge", "depth_Å": 4.16, "off_the_line_by_Å": 1.29, "bonded_to": "1 Ge and 3 Si", "its_shortest_bond_Å": 2.37, "Bader_charge_e": -0.37}], "the_hardest_collision": {"about": "The step with the greatest force on the projectile, before anything had left. Its potential energy counts from the slab at rest and the projectile far away, and is a single point in each method on r²SCAN's structures. ", "fs": 28.1, "depth_Å": -2.31, "nearest_atom": "Cl", "distance_Å": 1.0, "r²SCAN_force_eV_per_Å": 20.9, "the_projectile's_kinetic_energy_eV": 1.53, "potential_energy_eV": {"r²SCAN": 2.98, "r²SCAN+rVV10": 2.93, "PBEsol": 2.66, "RPBE": 3.02, "HSE06": 3.1}, "the_methods'_spread": "0.44 eV, which is 9% of the impact's energy"}, "starting_structure": {"about": "36 atoms at and beneath the first contact, relaxed in r²SCAN. All places are in Cartesian Å, with x and y from the aim, and z from the host's top. The line of flight crosses x = y = 0 at z = 0.00.", "cell": [[11.067, 11.067, 0.0], [-11.067, 11.067, 0.0], [0.0, 0.0, 25.2]], "r²SCAN_gap_on_these_k-points_eV": 1.31, "atoms": ["Cl -2.38 -3.22 2.04", "Cl 3.17 2.33 2.00", "Cl 3.14 -3.38 2.00", "Cl -2.38 2.25 1.97", "Cl 0.37 -0.53 1.93", "Cl -5.09 -0.44 1.90", "Cl 5.98 -0.44 1.90", "Cl 0.40 5.07 1.85", "Si -0.09 -0.03 0.00", "Ge -2.89 -2.74 -0.01", "Si -4.61 -0.97 -0.02", "Ge 3.69 -3.89 -0.04", "Ge 2.67 2.81 -0.06", "Ge -1.83 1.71 -0.06", "Si 0.90 4.54 -0.07", "Ge 4.64 -1.97 -1.21", "Ge -3.81 -4.65 -1.21", "Ge 1.72 0.90 -1.22", "Si -0.87 3.56 -1.25", "Ge -0.99 -1.84 -1.28", "Si -3.68 0.78 -1.30", "Si 4.52 3.70 -1.30", "Si 1.86 -4.77 -1.32", "Si -5.11 2.24 -2.51", "Ge -2.31 4.99 -2.53", "Ge 3.15 -0.58 -2.55", "Si 0.45 -3.30 -2.58", "Si -2.37 -0.53 -2.77", "Ge 0.41 2.25 -2.78", "Si -0.93 -4.67 -3.93", "Ge 4.58 0.85 -3.93", "Si 1.79 -1.94 -4.02", "Si 1.82 3.63 -4.08", "Si -3.71 -1.90 -4.08", "Ge -0.99 0.83 -4.16", "Si 0.47 -0.55 -5.45"]}, "run_times": ["r²SCAN relaxation in VASP (160 atoms): 1,441 s on 32 vCPUs (AMD EPYC).", "single points of a free atom or molecule in VASP, in several spin states (r²SCAN) (1 atoms): 30 s on 16 vCPUs (AMD EPYC).", "a leg of a r²SCAN trajectory in VASP, 6 runs (161 atoms): 1,337 to 9,274 s each on 32 vCPUs (AMD EPYC, Intel Xeon).", "single points in VASP (r²SCAN, r²SCAN+rVV10, PBEsol, RPBE), 2 runs (160 to 161 atoms): 434 to 435 s each on 32 vCPUs (AMD EPYC).", "single points of a free atom or molecule in VASP, in several spin states (r²SCAN, r²SCAN+rVV10, PBEsol, RPBE) (1 atoms): 65 s on 16 vCPUs (AMD EPYC).", "r²SCAN single point in VASP, with Bader's charges by critic2 (160 atoms): 455 s on 32 vCPUs (AMD EPYC).", "single points in VASP (r²SCAN, HSE06), 2 runs (160 to 161 atoms): 3,355 to 4,554 s each on 32 vCPUs (AMD EPYC).", "single points of a free atom or molecule in VASP, in several spin states (r²SCAN, HSE06) (1 atoms): 119 s on 16 vCPUs (AMD EPYC)."]}